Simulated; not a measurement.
{"formula": "Fe25Si9", "space_group": "P-3", "property": "electric field gradients and quadrupole couplings", "method": {"name": "r²SCAN", "program": "dft", "known_error": "In our tests on 74 crystals, none a known magnet or with a U, 83 quadrupole couplings lay typically 10% from the measured ones, but small ones can be far off, and in four salts with nearly degenerate d orbitals Fe's Mössbauer splittings were mostly 1.6 to 3 times too large."}, "notes": ["The gradients are for atoms at rest. Vzz is the tensor's principal value of largest size. A site's number counts its element's sites in the structure's order.", "The gradients are those of the magnetic state, whose order, uneven filling of the orbitals or slight distortion can give a site a gradient or an asymmetry that the structure's symmetry forbids. Where it makes a site's atoms differ, the largest is given.", "The remaining notes are on the crystal's structure and ground state.", "r²SCAN puts the magnetic metals Cr, Fe and Co too low in energy beside many of their compounds, so one that has been made can seem unstable, most of all where that element is among its competing phases.", "r²SCAN can give a metal moments that are too large, or that the real one lacks, and can choose the wrong order."], "caution": "Some of these results are doubtful; see the notes after them.", "values": {"sites": {"Fe1": {"Vzz_1e21_V_per_m2": -0.61, "asymmetry": 0.0, "Vzz_axis": "along c (towards a neighbouring Fe)"}, "Fe2": {"Vzz_1e21_V_per_m2": 0.45, "asymmetry": 0.0, "Vzz_axis": "along c (along its bonds to Fe and Si)"}, "Fe3": {"Vzz_1e21_V_per_m2": 4.27, "asymmetry": 0.0, "Vzz_axis": "along c"}, "Fe4": {"Vzz_1e21_V_per_m2": 1.33, "asymmetry": 0.0, "Vzz_axis": "along c (towards a neighbouring Si)"}, "Fe5": {"Vzz_1e21_V_per_m2": 1.98, "asymmetry": 0.42, "Vzz_axis": "at 21° to its shortest bond (to Si)"}, "Fe6": {"Vzz_1e21_V_per_m2": 3.61, "asymmetry": 0.34, "Vzz_axis": "at 73° to its shortest bond (to Fe)"}, "Fe7": {"Vzz_1e21_V_per_m2": -3.59, "asymmetry": 0.92, "Vzz_axis": "at 24° to its shortest bond (to Si)"}, "Si1": {"Vzz_1e21_V_per_m2": 1.01, "asymmetry": 0.0}, "Si2": {"Vzz_1e21_V_per_m2": 3.25, "asymmetry": 0.0}, "Si3": {"Vzz_1e21_V_per_m2": 2.28, "asymmetry": 0.55}}}, "structure": {"cell": {"a": 6.818, "c": 9.735}, "sites": [["Fe", "1a", 0, 0, 0], ["Fe", "2c", 0, 0, 0.2511], ["Fe", "2d", "1/3", "2/3", 0.1308], ["Fe", "2d", "1/3", "2/3", 0.7371], ["Fe", "6g", 0.0217, 0.3419, 0.5743], ["Fe", "6g", 0.0257, 0.3567, 0.3215], ["Fe", "6g", 0.0872, 0.6765, 0.9366], ["Si", "1b", 0, 0, 0.5], ["Si", "2d", "1/3", "2/3", 0.4781], ["Si", "6g", 0.0068, 0.6809, 0.1832]], "relaxed_in": "r²SCAN", "starting_structure": "a guess, made by putting other elements into another crystal's structure, and relaxing or resizing it with learned potentials"}, "ground_state": {"method": "r²SCAN", "program": "dft", "energy_above_hull_meV_per_atom": 53, "magnetic_order": "ferromagnetic"}, "notes_on_the_results": {"notes": ["At Fe2, a coarser mesh of k-points changes the gradient by 12%.", "By Löwdin's projections, Fe3's d orbitals hold 6.86 electrons, and dxy + dx²−y² − (dxz + dyz)/2 − dz² is +0.10, with z along the axis of Vzz; Fe6's d orbitals hold 6.75 electrons, and dxy + dx²−y² − (dxz + dyz)/2 − dz² is +0.05, with z along the axis of Vzz; Fe7's d orbitals hold 6.81 electrons, and dxy + dx²−y² − (dxz + dyz)/2 − dz² is −0.08, with z along the axis of Vzz. These counts move charge from anions to cations, so they compare only between sites with like neighbours, and to about 0.03 electron. A positive imbalance makes Vzz more positive, but uneven p orbitals, which aren't counted, often outweigh it.", "At Si1, Si2 and Si3, a coarser mesh of k-points may change the gradient by up to a quarter, or by 0.04 × 10²¹ V/m² where it is small.", "Where the asymmetry is near 1, Vzz's sign and axis say little."]}, "run_times": {"this_property": ["r²SCAN single point with electric field gradients, 2 runs (34 atoms, spin-polarised): 1.7 min (144 k-points) and 3.9 min (288 k-points) on 16 vCPUs (Intel Xeon).", "r²SCAN single point (34 atoms, 288 k-points, spin-polarised): 7.3 min on 16 vCPUs (Intel Xeon).", "Together these used 3.4 vCPU-hours."]}}